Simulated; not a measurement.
{"formula": "BaCaCrF7", "space_group": "P2/c", "property": "Raman spectrum", "method": {"name": "harmonic modes at Γ, from force constants by displacements in r²SCAN+U, and Raman tensors by perturbation theory in PBEsol, with Placzek's formula for a powder's areas at 532 nm and 300 K, off resonance", "program": "The DFT code, with our own scripts for the modes, their symmetries and their areas", "known_error": "In our tests on 11 magnets with a gap, ten of them with a U, half of 62 measured Raman lines were met within 1.2%, and nine in ten within 3.8%."}, "notes": ["Strongest means of largest area. Widths aren't calculated, and a narrow line may stand taller.", "At third order the DFT code takes a magnet only in a GGA without a U, whose gap is usually far too narrow, and the response may then be several times too large. So the lines' areas, the permittivity and any longitudinal frequency are unsettled, and nothing that rests on them counts as a value.", "Only a few kinds of bond are examined in naming a mode's motion, so it may also stretch others.", "Scattering by magnons is left out.", "The remaining notes are on the crystal's structure and ground state.", "In our tests on five chlorides and bromides, the gap in r²SCAN with a U was up to 1.5 eV too narrow. We have tested no fluoride, whose gap may be several eV too narrow.", "r²SCAN+U can choose the wrong magnetic order, or give one to a crystal that really has none."], "caution": "Some of these results are doubtful; see the notes after them.", "structure": {"cell": {"a": 5.409, "b": 5.429, "c": 19.609, "beta": 103.84}, "sites": [["Ba", "4g", 0.1825, 0.2413, 0.4316], ["Ca", "2e", 0, 0.6746, 0.25], ["Ca", "2f", 0.5, 0.2062, 0.25], ["Cr", "4g", 0.3159, 0.2238, 0.6195], ["F", "4g", 0.0055, 0.2845, 0.9436], ["F", "4g", 0.1487, 0.0235, 0.6774], ["F", "4g", 0.2352, 0.3699, 0.3093], ["F", "4g", 0.2502, 0.4973, 0.675], ["F", "4g", 0.3417, 0.0563, 0.0632], ["F", "4g", 0.3733, 0.1307, 0.8155], ["F", "4g", 0.4683, 0.4091, 0.5605]], "relaxed_in": "r²SCAN+U (U = 1 eV on Cr)", "starting_structure": "a calculated one from the Materials Project"}, "values": {"lines_allowed_by_symmetry": 60, "strongest_line_cm-1": null, "strongest_line_percent_of_area": null, "strongest_line_efficiency_1e-9_per_cm_per_sr": null, "total_efficiency_1e-9_per_cm_per_sr": null, "lines": [{"frequency_cm-1": 38, "symmetry": "Ag", "area_percent_of_strongest": null, "kinetic_energy_and_motion": "F 47%, Ba 19%, Cr 17%"}, {"frequency_cm-1": 40, "symmetry": "Bg", "area_percent_of_strongest": null, "kinetic_energy_and_motion": "F 49%, Ca 19%, Cr 17%"}, {"frequency_cm-1": 61, "symmetry": "Bg", "area_percent_of_strongest": null, "kinetic_energy_and_motion": "Ba 48%, F 44%"}, {"frequency_cm-1": 70, "symmetry": "Ag", "area_percent_of_strongest": null, "kinetic_energy_and_motion": "Ba 59%, F 35%"}, {"frequency_cm-1": 74, "symmetry": "Ag", "area_percent_of_strongest": null, "kinetic_energy_and_motion": "F 76%, Ba 22%; turns CrF₆ groups"}, {"frequency_cm-1": 74, "symmetry": "Bg", "area_percent_of_strongest": null, "kinetic_energy_and_motion": "F 61%, Ba 38%"}, {"frequency_cm-1": 81, "symmetry": "Ag", "area_percent_of_strongest": null, "kinetic_energy_and_motion": "F 47%, Ba 38%"}, {"frequency_cm-1": 83, "symmetry": "Bg", "area_percent_of_strongest": null, "kinetic_energy_and_motion": "F 53%, Ba 36%"}, {"frequency_cm-1": 88, "symmetry": "Bg", "area_percent_of_strongest": null, "kinetic_energy_and_motion": "Ba 55%, F 28%"}, {"frequency_cm-1": 97, "symmetry": "Ag", "area_percent_of_strongest": null, "kinetic_energy_and_motion": "Ba 85%"}, {"frequency_cm-1": 109, "symmetry": "Bg", "area_percent_of_strongest": null, "kinetic_energy_and_motion": "Ba 39%, F 37%, Cr 15%"}, {"frequency_cm-1": 120, "symmetry": "Bg", "area_percent_of_strongest": null, "kinetic_energy_and_motion": "F 53%, Ba 37%"}, {"frequency_cm-1": 121, "symmetry": "Ag", "area_percent_of_strongest": null, "kinetic_energy_and_motion": "F 50%, Ba 38%"}, {"frequency_cm-1": 127, "symmetry": "Bg", "area_percent_of_strongest": null, "kinetic_energy_and_motion": "F 75%; turns CrF₆ groups"}, {"frequency_cm-1": 128, "symmetry": "Ag", "area_percent_of_strongest": null, "kinetic_energy_and_motion": "F 81%; turns CrF₆ groups"}, {"frequency_cm-1": 134, "symmetry": "Ag", "area_percent_of_strongest": null, "kinetic_energy_and_motion": "F 73%"}, {"frequency_cm-1": 136, "symmetry": "Bg", "area_percent_of_strongest": null, "kinetic_energy_and_motion": "F 79%"}, {"frequency_cm-1": 151, "symmetry": "Ag", "area_percent_of_strongest": null, "kinetic_energy_and_motion": "F 72%, Cr 19%; shifts CrF₆ groups"}, {"frequency_cm-1": 151, "symmetry": "Bg", "area_percent_of_strongest": null, "kinetic_energy_and_motion": "F 76%"}, {"frequency_cm-1": 168, "symmetry": "Bg", "area_percent_of_strongest": null, "kinetic_energy_and_motion": "Ca 63%, F 34%"}, {"frequency_cm-1": 170, "symmetry": "Ag", "area_percent_of_strongest": null, "kinetic_energy_and_motion": "F 75%, Cr 22%"}, {"frequency_cm-1": 186, "symmetry": "Bg", "area_percent_of_strongest": null, "kinetic_energy_and_motion": "F 49%, Ca 42%"}, {"frequency_cm-1": 188, "symmetry": "Ag", "area_percent_of_strongest": null, "kinetic_energy_and_motion": "F 65%, Ca 31%"}, {"frequency_cm-1": 220, "symmetry": "Bg", "area_percent_of_strongest": null, "kinetic_energy_and_motion": "F 87%; bends CrF₆ groups"}, {"frequency_cm-1": 223, "symmetry": "Ag", "area_percent_of_strongest": null, "kinetic_energy_and_motion": "F 88%; bends CrF₆ groups"}, {"frequency_cm-1": 225, "symmetry": "Bg", "area_percent_of_strongest": null, "kinetic_energy_and_motion": "F 88%; bends CrF₆ groups"}, {"frequency_cm-1": 226, "symmetry": "Ag", "area_percent_of_strongest": null, "kinetic_energy_and_motion": "F 94%; bends CrF₆ groups"}, {"frequency_cm-1": 229, "symmetry": "Ag", "area_percent_of_strongest": null, "kinetic_energy_and_motion": "F 90%; bends CrF₆ groups"}, {"frequency_cm-1": 229, "symmetry": "Bg", "area_percent_of_strongest": null, "kinetic_energy_and_motion": "F 83%, Ca 16%; bends CrF₆ groups"}, {"frequency_cm-1": 233, "symmetry": "Bg", "area_percent_of_strongest": null, "kinetic_energy_and_motion": "F 68%, Ca 23%"}, {"frequency_cm-1": 247, "symmetry": "Ag", "area_percent_of_strongest": null, "kinetic_energy_and_motion": "Ca 67%, F 28%"}, {"frequency_cm-1": 249, "symmetry": "Bg", "area_percent_of_strongest": null, "kinetic_energy_and_motion": "Ca 66%, F 29%"}, {"frequency_cm-1": 268, "symmetry": "Bg", "area_percent_of_strongest": null, "kinetic_energy_and_motion": "F 91%; bends CrF₆ groups"}, {"frequency_cm-1": 271, "symmetry": "Ag", "area_percent_of_strongest": null, "kinetic_energy_and_motion": "F 88%; bends CrF₆ groups"}, {"frequency_cm-1": 281, "symmetry": "Bg", "area_percent_of_strongest": null, "kinetic_energy_and_motion": "F 95%; bends CrF₆ groups"}, {"frequency_cm-1": 283, "symmetry": "Ag", "area_percent_of_strongest": null, "kinetic_energy_and_motion": "F 94%; bends CrF₆ groups"}, {"frequency_cm-1": 296, "symmetry": "Ag", "area_percent_of_strongest": null, "kinetic_energy_and_motion": "F 83%; bends CrF₆ groups"}, {"frequency_cm-1": 299, "symmetry": "Bg", "area_percent_of_strongest": null, "kinetic_energy_and_motion": "F 81%; bends CrF₆ groups"}, {"frequency_cm-1": 304, "symmetry": "Ag", "area_percent_of_strongest": null, "kinetic_energy_and_motion": "F 89%; bends CrF₆ groups"}, {"frequency_cm-1": 314, "symmetry": "Bg", "area_percent_of_strongest": null, "kinetic_energy_and_motion": "F 88%; bends CrF₆ groups"}, {"frequency_cm-1": 316, "symmetry": "Ag", "area_percent_of_strongest": null, "kinetic_energy_and_motion": "F 86%; bends CrF₆ groups"}, {"frequency_cm-1": 317, "symmetry": "Bg", "area_percent_of_strongest": null, "kinetic_energy_and_motion": "F 71%, Ca 16%; bends CrF₆ groups"}, {"frequency_cm-1": 326, "symmetry": "Ag", "area_percent_of_strongest": null, "kinetic_energy_and_motion": "F 80%; bends CrF₆ groups"}, {"frequency_cm-1": 328, "symmetry": "Bg", "area_percent_of_strongest": null, "kinetic_energy_and_motion": "F 81%, Cr 16%; bends CrF₆ groups"}, {"frequency_cm-1": 344, "symmetry": "Ag", "area_percent_of_strongest": null, "kinetic_energy_and_motion": "F 88%"}, {"frequency_cm-1": 348, "symmetry": "Bg", "area_percent_of_strongest": null, "kinetic_energy_and_motion": "F 82%, Ca 18%"}, {"frequency_cm-1": 382, "symmetry": "Ag", "area_percent_of_strongest": null, "kinetic_energy_and_motion": "F 93%"}, {"frequency_cm-1": 406, "symmetry": "Bg", "area_percent_of_strongest": null, "kinetic_energy_and_motion": "F 58%, Ca 39%"}, {"frequency_cm-1": 432, "symmetry": "Ag", "area_percent_of_strongest": null, "kinetic_energy_and_motion": "F 91%; stretches Cr–F antisymmetrically"}, {"frequency_cm-1": 439, "symmetry": "Bg", "area_percent_of_strongest": null, "kinetic_energy_and_motion": "F 92%; stretches Cr–F antisymmetrically"}, {"frequency_cm-1": 450, "symmetry": "Bg", "area_percent_of_strongest": null, "kinetic_energy_and_motion": "F 99%; stretches Cr–F antisymmetrically"}, {"frequency_cm-1": 452, "symmetry": "Ag", "area_percent_of_strongest": null, "kinetic_energy_and_motion": "F 99%; stretches Cr–F antisymmetrically"}, {"frequency_cm-1": 523, "symmetry": "Ag", "area_percent_of_strongest": null, "kinetic_energy_and_motion": "F 61%, Cr 39%; stretches Cr–F antisymmetrically"}, {"frequency_cm-1": 524, "symmetry": "Bg", "area_percent_of_strongest": null, "kinetic_energy_and_motion": "F 58%, Cr 41%; stretches Cr–F antisymmetrically"}, {"frequency_cm-1": 527, "symmetry": "Bg", "area_percent_of_strongest": null, "kinetic_energy_and_motion": "F 73%, Cr 26%; stretches Cr–F"}, {"frequency_cm-1": 527, "symmetry": "Ag", "area_percent_of_strongest": null, "kinetic_energy_and_motion": "F 72%, Cr 28%; stretches Cr–F"}, {"frequency_cm-1": 554, "symmetry": "Ag", "area_percent_of_strongest": null, "kinetic_energy_and_motion": "F 79%, Cr 21%; stretches Cr–F"}, {"frequency_cm-1": 560, "symmetry": "Bg", "area_percent_of_strongest": null, "kinetic_energy_and_motion": "F 78%, Cr 19%; stretches Cr–F"}, {"frequency_cm-1": 618, "symmetry": "Ag", "area_percent_of_strongest": null, "kinetic_energy_and_motion": "F 62%, Cr 38%; stretches Cr–F antisymmetrically"}, {"frequency_cm-1": 619, "symmetry": "Bg", "area_percent_of_strongest": null, "kinetic_energy_and_motion": "F 61%, Cr 37%; stretches Cr–F antisymmetrically"}], "optical_modes_by_where_symmetry_allows_them": {"Raman": "29Ag + 31Bg", "infrared": "28Au + 29Bu"}, "mean_electronic_permittivity_in_PBEsol": null}, "ground_state": {"method": "r²SCAN+U", "program": "dft", "energy_above_hull_meV_per_atom": 2, "magnetic_order": "ferromagnetic", "kind_of_order_is_decided_in_this_method": false}, "notes_on_the_results": {"notes": ["Its lines under 50 cm⁻¹ aren't counted among the strongest, in the shares or in the efficiencies. They lie close to the laser's own line, and their areas go nearly as the inverse square of an unsure frequency. As calculated, and in percent of the strongest line above 50 cm⁻¹, those areas are 5 at 38 and 2 at 40 cm⁻¹.", "By the unsettled areas, the line of largest area above 50 cm⁻¹, at 554 cm⁻¹ and of symmetry Ag, has an efficiency of 14.1 × 10⁻⁹ per cm and steradian, and 12% of the area of all the lines above 50 cm⁻¹. Together, they have 117 × 10⁻⁹ per cm and steradian.", "The line at 527 cm⁻¹ is 89% as strong as the strongest, so a small error could make them change places.", "In the vibration at 554 cm⁻¹, with the largest move of an atom taken as 0.1 Å, the first-order changes of length include −0.05 to +0.13 Å for Cr–F (1.87 to 1.95 Å long, and changing most at 1.92), −0.08 to −0.01 Å for Ca–F (2.23 to 2.43 Å long, and changing most at 2.37) and −0.08 to +0.02 Å for Ba–F (2.58 to 3.09 Å long, and changing most at 2.66).", "For the three strongest lines above 50 cm⁻¹ by the unsettled areas, the sites with at least 15% of the kinetic energy are: F7 (27%), F6 (24%), Cr (21%) and F4 (20%) in the Ag line at 554 cm⁻¹; F5 (38%) and Cr (28%) in the Ag line at 527 cm⁻¹; F1 (29%) in the Bg line at 281 cm⁻¹. An element's sites are numbered in the structure's order.", "With a least direct gap of only 2.33 eV in PBEsol, the Raman strengths are rough, and in our test a gap of 1.2 eV gave ZnO the wrong strongest line. They grow fast as a gap narrows, so any error in the gap shows in them, and a laser of 2.33 eV that is near the real gap, or above it, gives other strengths, by resonance.", "A separate calculation of its harmonic spectrum, by frozen waves, found no imaginary mode at its own wavevectors.", "The remaining notes are on the crystal's structure and ground state.", "The magnetic order is undecided, since the lowest states are too close to rank with confidence.", "The gap depends on the order: in r²SCAN+U and on the same k-points, another state, with opposed spins and no net moment, has a gap that is 0.07 eV wider."]}, "run_times": {"this_property": ["r²SCAN+U finite-difference Γ-point phonons with their ground state (40 atoms, 18 k-points, spin-polarised): 51 min on 16 vCPUs (AMD EPYC).", "PBEsol single point (40 atoms, 18 k-points, spin-polarised): 28 s on 4 vCPUs (Intel Xeon).", "PBEsol single point (40 atoms, 72 k-points, spin-polarised): 17 s on 16 vCPUs (AMD EPYC).", "PBEsol DFPT Raman tensors and χ⁽²⁾ with their ground state (40 atoms, 18 k-points, 24-point k-mesh for the field's response in a reduced basis, spin-polarised): 52 min on 32 vCPUs (Intel Xeon).", "PBEsol single point with band energies, 2 runs (40 atoms, 72 k-points, spin-polarised): 39 s (bands at 10 k-points) and 1.7 min (bands at 55 k-points) on 16 vCPUs (Intel Xeon).", "Together these used 42 vCPU-hours."]}}